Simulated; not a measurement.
{"fragment": "SiH3Cl", "formula": "SiH3Cl", "covered_by": "CH3O*, 12 in the cell, or 7.8 a nm²", "face": "NbSi₂(10-12)", "about": "Part of a network of reactions for the thermal atomic layer deposition of NbSi2 on itself. The slab was cut from the crystal at rev-vdW-DF2's lattice (a = 4.810, c = 6.607 Å), and is 7.6 Å thick, with its lowest 52% of atoms held and Si outermost. In rev-vdW-DF2 it had the lowest surface energy, by only 1 to 3%, of 24 endings of 6 low-index faces that aren't polar, each in its smallest cell, at chemical potentials midway between those of the film's equilibria with its two neighbouring solids. In rev-vdW-DF2's tests of this slab with Cl, CO and an adatom, a finer k-mesh than the energies' moved an energy of adsorption by up to 0.006 eV (0.5%), a wider cell (where the site was the same) by 0.01 eV (1.0%), and more held layers by 0.03 eV (2.5%), where the percentages are of those energies' mean size.", "method": "Plane-wave PAW DFT in our DFT code. rev-vdW-DF2 made the structures and vibrations, from starts that learned potentials proposed, and r²SCAN+rVV10, optB88-vdW and RPBE are single points on those structures. optB88-vdW is close kin to rev-vdW-DF2, so their agreement shows little. RPBE has no dispersion, so it binds large fragments too weakly, to the slab and to each other. A star marks what is adsorbed. Energies are electronic, with no zero-point energy unless they say so. PET-MAD ran with D3 dispersion. The slab is Nb27Si60, with its lowest 45 atoms held, in a cell of 1.53 nm² by 27.5 Å, with a dipole correction. Its k-mesh is 2×2 shifted for structures and 3×3 shifted for energies, which are extrapolated from a Gaussian smearing of 0.2 eV. Each energy had a search for lower electronic states. rev-vdW-DF2's also tested for a magnet, and the other methods have spin only where it found one. In a bond or a structure the slab's atoms are marked (s) and the layer's (l), and z is from the slab's highest atom under the layer alone. Atoms count as bonded within 1.22 times the sum of their covalent radii plus 0.1 Å, and hollows of different stacking aren't told apart. Wavenumbers are with the slab held still, so by the reduced mass the stretch of a bond to one of its atoms is too low, by up to about half where that atom is much the lighter. The layer is held still too, so the stretch of a heavy atom's bond to one of its light atoms can be several times too low. The layer's copies are spectators, and whatever the equation names is added to them. Every structure has that same count, which stay whole on the slab but are arranged anew, and its energy is taken against the layer alone, as its own search arranged it, which needn't be the lowest way. What is added can squeeze the spectators into the rest of a small cell, which can cost more than on a wide face at this coverage. Only a metal atom that is added, bare or in a complex, may bond to spectators, and not if one of its ligands is their like. Any other bond to one counts as another species, and so as another step. Whether such a layer would form, or last at a process's temperature, isn't tested here.", "the_layer_alone_in_rev-vdW-DF2": {"copies_by_their_bonds": {"O to 1 Nb and 1 Si": 9, "O to 1 Si": 3}, "it_rebuilds_the_face": "It moves atoms of the slab by up to about 1.1 Å."}, "known_errors": ["Against 9 binding energies of H, O and small molecules on Ru, Rh and Ir, derived from measurements, the mean absolute error was 0.33 eV (29% of the mean size) in rev-vdW-DF2, 0.49 (43%) in r²SCAN+rVV10, 0.33 (29%) in optB88-vdW and 0.29 (25%) in RPBE. In rev-vdW-DF2, all of them were too strong. RPBE's error is mostly that of NH₃ and two alkanes, which it binds too weakly or not at all. In rev-vdW-DF2, 7 differences between them of over 0.2 eV (0.61 on average) were 25% off, and 100% had the right sign. So rev-vdW-DF2 missed our pass mark (0.2 eV and 25%, with differences under 50% off and 85% right in sign). Trends between faces are barely tested. No measured case had a halogen, a precursor or a large ligand, or was on Mo or a compound.", "That check is of clean faces. Among spectators only two values were checked, water's binding among O on Ru and CO's barrier to burning among O on Rh (with 0.44 of a layer, against the measured 0.5), and the mean absolute error was 0.18 eV (20% of the mean size) in rev-vdW-DF2, 0.33 (37%) in r²SCAN+rVV10, 0.18 (21%) in optB88-vdW and 0.27 (30%) in RPBE. These are too few for a pass.", "A lower arrangement may exist. A fragment that is no step's reactant has seldom had such a start.", "Of 161 random states and tops on covered faces, a search twice as long from another seed found one lower by over 0.1 eV for 29 (18%), by 1.12 eV at most, and only a higher one for 25. It found one for 1 of the 2 that had none.", "In 14 random cases with no spin in the narrower cells, VASP's r²SCAN+rVV10 gave the saddles' heights over their two ends within 0.008 eV of this program's on average (1.0% of their mean size), and 0.04 eV at worst."], "search": "The learned potential PET-MAD relaxed 112 starts, and then 64 changes to the lowest. The starts brought the free molecule down onto the layer or into a hole in it, or took its poses from the clean face, so a lower form may lie behind a barrier. Some were set aside, as it broke up (12 starts); one of the slab's atoms left its site (2 starts); it bonded to a spectator (2 starts). Another learned potential relaxed the lowest again. DFT relaxed 5 of the proposed structures.", "reaction": "SiH3Cl(g) → SiH3Cl*", "its_energy_eV": {"covered": {"rev-vdW-DF2": -0.24, "r²SCAN+rVV10": -0.25, "optB88-vdW": -0.33, "RPBE": 0.12, "range": "0.45 eV, 191% of their mean size (0.09 eV without RPBE)", "signs": "differ, but only by RPBE's"}, "clean": {"rev-vdW-DF2": -1.0, "r²SCAN+rVV10": -1.03, "optB88-vdW": -0.84, "RPBE": -0.22}}, "rise_from_the_clean_face_eV": {"rev-vdW-DF2": 0.76, "r²SCAN+rVV10": 0.79, "optB88-vdW": 0.51, "RPBE": 0.33, "range": "0.46 eV, 77% of their mean size (0.28 eV without RPBE)", "signs": "agree"}, "in_rev-vdW-DF2": {"bonded": "it lies clear of the slab", "bonded_on_the_clean_face": "Si to 2 Nb and 1 Si; H to 1 Nb (×2)", "bonds_to_the_slab_Å": "none, and the nearest contact is 4.95 Å", "own_bonds_Å": {"Si1–H2": 1.49, "Si1–H3": 1.49, "Si1–H4": 1.49, "Si1–Cl5": 2.07}, "bader_charge_e": 0.0, "bader_charges_e": {"Si1": 2.69, "H2": -0.65, "H3": -0.65, "H4": -0.64, "Cl5": -0.76}, "work_function_eV": {"the_layer_alone": 2.75, "with_it": 2.74}, "wavenumbers_cm-1": "21 25 36 43 54 127 518 636 640 914 920 925 2179 2191 2202", "to_the_nearest_spectators_Å": ["H4–H(l) 2.50", "H4–H(l) 2.57", "H2–H(l) 2.88"], "structure_Å": "Si1 0.00 0.00 5.02; H2 1.40 0.12 4.53; H3 -0.06 0.23 6.49; H4 -0.89 0.95 4.30; Cl5 -0.67 -1.92 4.64; H(l) -1.03 2.71 2.53; H(l) -3.24 0.21 3.58; H(l) 2.74 -0.67 2.11"}, "notes": ["SiH3Cl* is bound differently on the clean face (Si to 2 Nb and 1 Si; H to 1 Nb (×2)), so the two faces' values are of unlike states."], "doubts": ["Some of these results are doubtful; see the notes after them."], "notes_on_the_results": {"doubts": ["SiH3Cl*, with the layer, moves an atom of the slab by about 1.07 Å, so it doesn't simply lie on the face as that was cut.", "In rev-vdW-DF2 2 of 5 starts of SiH3Cl* didn't stay as they were. The lowest of those became SiH2Cl* + H*, 0.66 eV above the given state, which may be short-lived.", "On PET-MAD 14 of 112 starts of SiH3Cl* broke up, so it may split where it reaches the slab, as most of those starts put it in a ready hole in the layer. Its state is only the lowest that stayed whole.", "In rev-vdW-DF2 1 of 4 starts of SiH3Cl* on the clean face didn't stay as they were. The lowest of those became SiH2Cl* + H*, 0.10 eV above the given state, which may be short-lived."]}, "run_times": ["a search for a fragment's layers with the learned potential PET-MAD (197 atoms): 9,747 s on 16 vCPUs (AMD EPYC).", "anneals by molecular dynamics, and relaxations with a learned potential, and not DFT (147 atoms): 68 s on one shared H100.", "relaxations with a learned potential, and not DFT, 2 runs (147 to 152 atoms): 2 s each on one shared H100.", "rev-vdW-DF2 relaxation of a slab in our DFT code, 9 runs (147 to 152 atoms): 166 to 780 s each on 16 vCPUs (AMD EPYC, Intel Xeon).", "rev-vdW-DF2 single point on a slab in our DFT code, with a search for lower electronic states, 6 runs (147 to 152 atoms): 52 to 1,062 s each on 16 vCPUs (AMD EPYC, Intel Xeon).", "a search for a fragment's poses with the learned potential PET-MAD (92 atoms): 336 s on 16 vCPUs (AMD EPYC).", "a search for a fragment's poses among spectators with the learned potential PET-MAD (152 atoms): 2,838 s on 16 vCPUs (Intel Xeon).", "r²SCAN+rVV10 single point on a slab in our DFT code, with a search for lower electronic states, 4 runs (147 to 152 atoms): 168 to 385 s each on 16 vCPUs (AMD EPYC, Intel Xeon).", "optB88-vdW single point on a slab in our DFT code, with a search for lower electronic states, 4 runs (147 to 152 atoms): 53 to 86 s each on 16 vCPUs (AMD EPYC).", "RPBE single point on a slab in our DFT code, with a search for lower electronic states, 4 runs (147 to 152 atoms): 50 to 174 s each on 16 vCPUs (AMD EPYC, Intel Xeon).", "rev-vdW-DF2 force constants of an adsorbate by finite differences in our DFT code (152 atoms): 554 s on 16 vCPUs (Intel Xeon).", "rev-vdW-DF2 relaxation with a molecule's height held in our DFT code, with the learned potential PET-MAD choosing the steps, 2 runs (152 atoms): 121 to 424 s each on 16 vCPUs (AMD EPYC, Intel Xeon)."]}